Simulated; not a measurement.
{"formula": "Cu7Ag", "space_group": "C2/m", "property": "Bader charges", "method": {"name": "r²SCAN, with Bader's analysis of the density", "program": "our DFT code", "known_error": "In our tests on over 100 crystals, our DFT code's and VASP's mean charges of an element differed by 0.01 e in the median, and by about 0.3 e at most, in perchlorates, where our DFT code's match a calculation with all the electrons."}, "notes": ["A Bader charge is not an oxidation state: in a salt it's usually smaller, and in an alloy it also counts how the atoms share the space.", "Our own script averages the atoms' charges, and gives any maximum of the density on a bond between two like atoms of a non-metal or metalloid to those atoms.", "Electrons between the atoms, as in an electride, count as an atom's unless the density has a maximum there."], "values": {"mean_charges_e": {"Cu": 0.02, "Ag": -0.13}, "mean_basin_volumes_Å3": {"Cu": 11.8, "Ag": 15.3}}, "structure": {"cell": {"a": 8.546, "b": 2.62, "c": 8.907, "beta": 101.45}, "sites": [["Cu", "2a", 0, 0, 0], ["Cu", "4i", 0.2406, 0, 0.3613], ["Cu", "4i", 0.2537, 0, 0.8799], ["Cu", "4i", 0.4933, 0, 0.2355], ["Ag", "2c", 0, 0, 0.5]], "relaxed_in": "r²SCAN", "starting_structure": "a calculated one from the Open Quantum Materials Database"}, "ground_state": {"method": "r²SCAN", "program": "our DFT code", "energy_above_hull_meV_per_atom": 57, "magnetic_order": "none"}, "notes_on_the_results": {"notes": ["The remaining notes are on the crystal's structure and ground state.", "Another structure of this formula, one from OQMD in space group Pmmm, lies 7 meV per atom below the crystal."]}, "run_times": {"this_property": ["Our DFT code, r²SCAN single point with Bader charges (8 atoms, 960 k-points): 17 s on 16 vCPUs (AMD EPYC)."]}}